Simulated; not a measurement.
{"formula": "Li3MnSiO4(CO3)", "space_group": "P2_1/m", "property": "magnetic ordering temperature, exchange couplings and magnons", "method": {"name": "r²SCAN+U (U = 1.7 eV on Mn) fit to collinear orders' energies, with a classical Monte Carlo", "program": "The DFT code and UppASD 6.0.2", "known_error": "On oxides and fluorides with a U it was mostly too low, and came within a quarter of the measured ordering temperature for 7 of 9 in our first test but only 1 of 11 in a second, where it gave 0.1 to 2 times the measured one, and it was far too high for a ferromagnetic iodide."}, "notes": ["These values belong to the calculated collinear order, which may well not be the real one, and another order would have others.", "The couplings are from the energies of collinear orders, with the relaxed crystal held. 21 runs were made, in cells of up to 52 atoms. The k-meshes have 18 to 36 points.", "The model leaves out anisotropy, which can hold a collinear order against a small gain.", "The Curie–Weiss temperature is much rougher than an ordering temperature, and can have the wrong sign where couplings compete.", "A coupling's neighbours are the number of such pairs that an atom of its first site has, on average.", "With the same couplings, quantum spins S would have mean-field and Curie–Weiss temperatures (S + 1)/S times as large as these classical ones.", "With a U the couplings and magnons may still be too strong. Classical spins order too low, which can hide that in the temperature.", "The remaining notes are on the crystal's structure and ground state.", "In our tests on oxides, the gap in r²SCAN with a U missed measured ones by 0.5 eV on average, and was about as often too wide as too narrow.", "r²SCAN+U can choose the wrong magnetic order, or give one to a crystal that really has none."], "caution": "Some of these results are doubtful; see the notes after them.", "structure": {"cell": {"a": 4.966, "b": 6.214, "c": 8.452, "beta": 93.94}, "sites": [["Li", "2e", 0.2257, 0.25, 0.1169], ["Li", "4f", 0.2565, 0.5287, 0.7216], ["Mn", "2e", 0.8085, 0.25, 0.6691], ["Si", "2e", 0.2827, 0.25, 0.4228], ["C", "2e", 0.7139, 0.25, 0.9676], ["O", "2e", 0.1735, 0.25, 0.5986], ["O", "2e", 0.5465, 0.25, 0.8413], ["O", "2e", 0.6102, 0.25, 0.439], ["O", "2e", 0.6195, 0.25, 0.1052], ["O", "2e", 0.9649, 0.25, 0.9474], ["O", "4f", 0.166, 0.0522, 0.3094]], "relaxed_in": "r²SCAN+U (U = 1.7 eV on Mn)", "starting_structure": "a calculated one from the Materials Project"}, "values": {"neel_temperature_K": null, "mean_field_temperature_K": null, "curie_weiss_temperature_K": -12, "model_keeps_the_order": false, "magnon_bandwidth_meV": null, "mean_spins_with_what_they_induce_μB": {"Mn": 4.0}, "chief_couplings": [{"pair": "Mn–Mn", "distance_Å": 4.71, "neighbours": 2, "spins": "half opposed", "J_meV": -0.25}, {"pair": "Mn–Mn", "distance_Å": 4.97, "neighbours": 2, "spins": "opposed", "J_meV": -0.3}, {"pair": "Mn–Mn", "distance_Å": 5.1, "neighbours": 2, "spins": "half opposed", "J_meV": -0.57}, {"pair": "Mn–Mn", "distance_Å": 6.21, "neighbours": 2, "spins": "opposed", "J_meV": -0.5}, {"pair": "Mn–Mn", "distance_Å": 6.56, "neighbours": 2, "spins": "half opposed", "J_meV": 0.0}, {"pair": "Mn–Mn", "distance_Å": 7.26, "neighbours": 2, "spins": "half opposed", "J_meV": -0.01}, {"pair": "Mn–Mn", "distance_Å": 7.95, "neighbours": 4, "spins": "parallel", "J_meV": 0.0}, {"pair": "Mn–Mn", "distance_Å": 8.45, "neighbours": 2, "spins": "parallel", "J_meV": 0.06}]}, "ground_state": {"method": "r²SCAN+U", "program": "dft", "energy_above_hull_meV_per_atom": 42, "magnetic_order": "antiferromagnetic"}, "notes_on_the_results": {"notes": ["They are fitted to E = −Σ J e·e over pairs of unit vectors, so a positive J favours parallel spins. There are 8 couplings, out to 8.5 Å, which take in those of longer bonds. The fit has no separate term for one bond within that reach, at 8.23 Å, so its coupling is either missing or taken in by others. The fit misses the energies by 0.00 meV per spin, where those energies span 2.5 meV per spin.", "All of one atom's couplings add up to: Mn +1.70 meV. In such a sum each counts as positive where it favours this order. In the model, parallel spins lie 2.4 meV per spin above this order, with the structure held.", "Cooled in UppASD, the model ends in a spiral or canted state, 0.03 meV per spin below this order. That gain is 3.1% of the cooled state's energy. In that state the Mn–Mn pairs at 5.10 Å that are parallel in this order have a mean cosine of −0.17, and the Mn–Mn pairs at 5.10 Å that are opposed in this order have a mean cosine of −0.17.", "In a classical Monte Carlo (UppASD) the cooled state orders at 3.6 K, against 6.7 K in mean field. Since that state isn't the collinear order that was calculated, neither of its temperatures is given as a value."]}, "run_times": {"this_property": ["r²SCAN+U single point, 19 runs (52 atoms, spin-polarised): from 13 s (18 k-points) to 51 s (20 k-points) on 16 vCPUs, summing to 7.8 min.", "r²SCAN+U single point, 2 runs (26 atoms, 36 k-points, spin-polarised): 27 to 33 s each on 4 vCPUs (Intel Xeon).", "UppASD, classical Heisenberg Monte Carlo temperature scan with the model's ground state (4 spins and 36 couplings per cell, supercells of some thousands of spins): 63 s on 16 vCPUs (AMD EPYC).", "Together these used 2.4 vCPU-hours."]}}